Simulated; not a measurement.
{"material": "amorphous Zr₃₉Ti₃₅Si₂₆ oxide", "family": "amorphous high-κ oxides", "design": {"base": "Zr", "second": "Ti", "second_percent": 35, "third": "Si", "third_percent": 26, "fourth": null, "fourth_percent": 0, "nitrogen": 0}, "nominal_atomic_percent": {"O": 66.67, "Si": 8.67, "Ti": 11.67, "Zr": 13.0}, "method": "One cell of this glass, which learned potentials quenched from the melt and DFT then relaxed. One cell's values scatter about the glass's. Springs kept the hot anions from pairing. So fast a quench leaves more disorder than a real glass has, and the composition may really crystallise or unmix. VASP then calculated the cells in r²SCAN+rVV10 at one k-point, without spin. A cell counts as relaxed if no force is over 0.15 eV/Å. A learned potential proposes how the ions follow a strain or a field, and directions in which it slides are pinned. That can leave one cell's modulus a fifth too high. The moduli are Voigt's averages, an upper bound. Neighbours are counted within 1.32 times the cation's usual distance to its three nearest anions, and their means are over the cations. The mean bond length averages each kind of bond's median. The formation energy is from the elements' crystals and molecules, whose runs had their own cutoff and k-meshes, with no correction. The electrons' responses are plain r²SCAN's. The spectrum is of independent electrons on a finer mesh, with the empty bands raised by HSE06's shift. Tauc's line is fitted where α is 30,000 to 200,000 per cm, and no gap is given where it ends well below the cells' lowest transitions. The index is at 633 nm, from ε∞ in a finite field, with that spectrum's dispersion.", "check_against_measurements": {"summary": "Against measurements on dense films and bulk glasses of oxides and oxynitrides, this method's mean error, and its root-mean-square error in a change, were: density 1% low and 5% (45 cases); Young's modulus 18% low and 21% (29 cases); index 1% high and 3% (34 cases); dielectric constant κ 3% low and 37% (76 cases); Tauc gap 13% low and 23% (31 cases, and 1 with no value). Over amorphous materials of all sorts, they were 1% high and 2% for 50 bond lengths, and 1% high and 13% for 53 coordination numbers. No formation energy or thermal conductivity was compared.", "properties": {"density": {"bar": "met", "least_change_taken_as_resolved": "12%"}, "Young's modulus": {"bar": "missed, with an error in a change of 21% (23% among films), against a bar of 11% and 64% for predicting no change", "least_change_taken_as_resolved": "26%"}, "refractive index": {"bar": "missed, with an error in a change of 4.1% among films, against a bar of 3.5% and 19% for predicting no change", "least_change_taken_as_resolved": "7%"}, "dielectric constant κ": {"bar": "missed, with an error in a change of 37% (45% among films), against a bar of 15% and 90% for predicting no change", "least_change_taken_as_resolved": "57%"}, "Tauc gap": {"bar": "missed, with an error in a change of 23%, against a bar of 9% and 39% for predicting no change", "least_change_taken_as_resolved": "26%"}, "mean bond length": {"bar": "missed, with an error in a change of 2.7% among films, against a bar of 2% and 22% for predicting no change", "least_change_taken_as_resolved": "4%"}, "mean coordination number": {"bar": "missed, with an error in a change of 13% (15% among films), against a bar of 10% and 69% for predicting no change", "least_change_taken_as_resolved": "17%"}}}, "known_limit": "In the comparison with measurements, five of nine films with much La or Zr had a calculated κ of 1.6 to 1.8 times the measured one, though two of LaLuO₃ had a third too little. So a rise in κ that comes from adding either may not be real.", "atoms_in_the_cell": {"O": 68, "Si": 9, "Ti": 12, "Zr": 13}, "density_g_per_cm3": 3.975, "youngs_modulus_gpa": 108.986, "mean_coordination": 5.176, "mean_bond_length_angstrom": 1.943, "formation_energy_ev_per_atom": -3.329, "static_dielectric_constant": 14.138, "refractive_index": 2.016, "tauc_gap_ev": 4.755, "bulk_modulus_gpa": 77.937, "shear_modulus_gpa": 43.012, "electronic_dielectric_constant": 3.917, "hse06_gap_between_levels_at_gamma_ev": 4.709, "failures": [], "structure_from_the_learned_potential": {"cubic_cell_side_angstrom": 10.887, "positions_angstrom": {"O": [[6.615, 9.437, 5.294], [0.807, 3.137, 7.319], [10.741, 4.241, 9.202], [8.502, 8.021, 1.792], [3.453, 1.657, 7.884], [7.509, 7.94, 7.415], [2.803, 8.99, 7.356], [1.633, 6.205, 10.822], [1.044, 1.729, 9.526], [6.21, 7.508, 0.214], [0.69, 4.7, 5.31], [5.232, 3.06, 1.965], [7.525, 1.014, 4.33], [9.852, 6.033, 0.461], [4.388, 0.77, 2.754], [4.099, 9.305, 4.578], [10.603, 1.202, 5.977], [8.88, 2.751, 0.029], [10.833, 6.805, 8.929], [6.677, 1.321, 10.047], [10.875, 7.108, 4.403], [0.13, 8.411, 0.148], [9.139, 3.348, 5.532], [0.391, 9.016, 2.565], [8.386, 2.891, 2.713], [6.868, 4.975, 6.405], [4.838, 1.223, 5.658], [2.313, 10.225, 10.14], [2.416, 6.649, 5.362], [4.357, 3.778, 6.508], [9.738, 9.488, 4.671], [7.405, 4.247, 9.161], [4.819, 7.032, 5.718], [0.135, 0.063, 0.322], [5.323, 9.507, 8.418], [2.456, 3.847, 10.104], [8.719, 10.587, 6.766], [8.14, 10.161, 10.843], [4.019, 5.275, 0.781], [6.986, 2.402, 7.482], [9.525, 0.513, 2.384], [6.768, 5.522, 3.82], [0.289, 10.349, 8.479], [5.505, 10.055, 0.285], [2.604, 2.696, 1.99], [5.431, 5.994, 8.481], [5.125, 7.022, 2.531], [9.773, 5.077, 3.38], [0.304, 3.49, 1.164], [2.522, 5.606, 7.877], [1.45, 5.54, 2.829], [2.435, 2.264, 5.455], [7.404, 5.209, 1.215], [6.066, 9.273, 2.826], [1.308, 9.249, 5.156], [9.515, 5.747, 6.881], [7.014, 0.761, 1.779], [1.997, 0.127, 2.063], [4.122, 4.892, 3.925], [4.752, 3.729, 9.196], [3.964, 1.552, 0.153], [8.208, 7.247, 9.654], [8.068, 7.336, 4.912], [9.976, 8.368, 6.97], [3.945, 7.718, 9.643], [9.472, 2.025, 8.341], [0.311, 2.326, 3.674], [3.266, 8.665, 1.445]], "Si": [[0.91, 0.113, 9.769], [0.174, 6.838, 10.559], [3.792, 2.22, 6.376], [0.016, 2.732, 8.694], [0.145, 8.673, 4.124], [6.792, 0.154, 0.264], [0.331, 5.599, 3.954], [4.073, 1.964, 1.739], [8.129, 1.319, 2.82]], "Ti": [[3.071, 8.326, 5.659], [3.844, 5.449, 5.538], [6.172, 4.156, 7.796], [7.913, 2.536, 9.425], [1.761, 9.515, 1.193], [7.963, 6.836, 0.563], [3.512, 2.482, 9.55], [8.208, 8.94, 5.92], [5.129, 8.588, 1.424], [9.165, 7.148, 7.979], [0.679, 2.704, 5.376], [3.637, 9.325, 8.916]], "Zr": [[9.547, 9.614, 1.213], [0.658, 1.627, 1.932], [8.412, 1.684, 6.255], [10.805, 10.199, 6.549], [5.492, 4.979, 2.294], [6.118, 7.604, 4.213], [2.114, 4.61, 1.229], [3.663, 5.572, 9.552], [5.411, 10.874, 4.219], [8.342, 5.2, 5.072], [9.242, 4.142, 1.419], [0.614, 5.212, 7.547], [6.177, 7.761, 9.01]]}}, "structure_relaxed_by_dft": {"cubic_cell_side_angstrom": 10.901, "positions_angstrom": {"O": [[6.614, 9.444, 5.31], [0.792, 3.153, 7.326], [10.756, 4.251, 9.223], [8.517, 8.033, 1.791], [3.431, 1.662, 7.876], [7.511, 7.963, 7.43], [2.799, 8.994, 7.361], [1.631, 6.196, 10.836], [1.04, 1.73, 9.54], [6.212, 7.515, 0.217], [0.674, 4.708, 5.323], [5.237, 3.073, 1.96], [7.539, 1.01, 4.335], [9.862, 6.044, 0.458], [4.411, 0.767, 2.755], [4.096, 9.326, 4.593], [10.618, 1.196, 5.976], [8.906, 2.737, 0.043], [10.835, 6.819, 8.944], [6.696, 1.32, 10.051], [10.883, 7.107, 4.413], [0.139, 8.42, 0.157], [9.157, 3.352, 5.544], [0.393, 9.022, 2.577], [8.392, 2.901, 2.72], [6.879, 5.003, 6.42], [4.84, 1.247, 5.653], [2.316, 10.243, 10.152], [2.422, 6.638, 5.381], [4.366, 3.791, 6.513], [9.747, 9.492, 4.684], [7.418, 4.248, 9.188], [4.822, 7.046, 5.711], [0.135, 0.067, 0.323], [5.316, 9.533, 8.439], [2.476, 3.83, 10.122], [8.741, 10.602, 6.768], [8.163, 10.172, 10.855], [4.027, 5.283, 0.778], [6.994, 2.424, 7.486], [9.541, 0.51, 2.398], [6.789, 5.536, 3.823], [0.276, 10.359, 8.499], [5.527, 10.059, 0.288], [2.606, 2.682, 1.982], [5.448, 6.002, 8.5], [5.135, 7.039, 2.536], [9.786, 5.08, 3.378], [0.31, 3.498, 1.166], [2.507, 5.622, 7.926], [1.461, 5.537, 2.842], [2.428, 2.302, 5.454], [7.424, 5.219, 1.211], [6.081, 9.286, 2.835], [1.305, 9.238, 5.166], [9.52, 5.764, 6.894], [7.032, 0.767, 1.771], [2.003, 0.122, 2.066], [4.131, 4.902, 3.91], [4.766, 3.726, 9.191], [3.99, 1.545, 0.15], [8.202, 7.253, 9.662], [8.081, 7.35, 4.932], [9.983, 8.381, 6.986], [3.948, 7.729, 9.645], [9.484, 2.03, 8.355], [0.307, 2.352, 3.67], [3.268, 8.663, 1.436]], "Si": [[0.909, 0.113, 9.783], [0.176, 6.844, 10.575], [3.785, 2.237, 6.377], [0.017, 2.739, 8.71], [0.138, 8.674, 4.133], [6.811, 0.152, 0.258], [0.332, 5.598, 3.961], [4.085, 1.96, 1.737], [8.144, 1.323, 2.822]], "Ti": [[3.083, 8.328, 5.67], [3.857, 5.452, 5.523], [6.189, 4.163, 7.811], [7.94, 2.539, 9.453], [1.768, 9.522, 1.203], [7.969, 6.85, 0.561], [3.531, 2.478, 9.557], [8.214, 8.959, 5.936], [5.136, 8.605, 1.432], [9.161, 7.161, 7.991], [0.658, 2.71, 5.382], [3.631, 9.334, 8.928]], "Zr": [[9.566, 9.632, 1.221], [0.663, 1.634, 1.934], [8.421, 1.686, 6.262], [10.827, 10.204, 6.563], [5.52, 4.991, 2.281], [6.135, 7.625, 4.218], [2.121, 4.611, 1.234], [3.675, 5.571, 9.57], [5.426, 10.892, 4.234], [8.351, 5.212, 5.077], [9.258, 4.153, 1.426], [0.604, 5.229, 7.557], [6.175, 7.78, 9.028]]}}, "run_times": ["melt and quench on the learned potential PET-MAD-S 1.6 (with VASP's single points, to correct its pressure), 6 runs (96 to 102 atoms): 8,223 to 9,243 s each on 4 vCPUs (AMD EPYC).", "r²SCAN+rVV10 relaxation in VASP, 6 runs (96 to 102 atoms): 438 to 1,102 s each on 16 vCPUs (AMD EPYC, Intel Xeon).", "r²SCAN response to a field in VASP, 4 runs (96 to 102 atoms): 1,314 to 1,744 s each on 16 vCPUs (AMD EPYC, Intel Xeon).", "r²SCAN+rVV10 force constants in VASP, 4 runs (96 to 102 atoms): 566 to 881 s each on 16 vCPUs (AMD EPYC, Intel Xeon).", "r²SCAN+rVV10 elastic constants in VASP, 6 runs (96 to 102 atoms): 742 to 1,659 s each on 16 vCPUs (AMD EPYC, Intel Xeon).", "HSE06 levels in VASP, 4 runs (96 to 102 atoms): 204 to 336 s each on 16 vCPUs (AMD EPYC, Intel Xeon).", "r²SCAN optical spectrum in VASP, 4 runs (96 to 102 atoms): 632 to 1,307 s each on 16 vCPUs (AMD EPYC, Intel Xeon)."]}